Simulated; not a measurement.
{"formula": "Sn4AsTe2S", "space_group": "P2/m", "property": "relaxed structure and formation energy", "method": {"name": "r²SCAN+rVV10", "program": "our DFT code"}, "notes": ["A learned potential took the relaxation's first steps, and DFT finished it. No distortion of lower symmetry was looked for, except any that an order of spins or orbitals brings, so the crystal may be unstable against one.", "The values with spin–orbit coupling rest on a further run, with no atom moved. All the others leave it out. In our tests on six compounds, our DFT code and VASP differed by 0.01 eV per atom on average in the coupling's effect on the formation energy.", "The hull is built from a list of measured and predicted phases of these elements, in the same method. Most of those were relaxed by a learned potential and then loosely by DFT, which in a few left the potential's cell as it was.", "The states at the Fermi level are averaged over about 0.1 eV.", "A label such as Sn1 counts that element's sites, in the structure's order.", "Our list of phases has no other structure of this formula, so none was compared."], "values": {"formation_energy_eV_per_atom": -0.236, "energy_above_hull_meV_per_atom": 59, "cohesive_energy_eV_per_atom": 3.36, "band_gap_eV": 0.0, "states_at_fermi_level_per_eV_per_atom": 0.33, "unenhanced_sommerfeld_coefficient_mJ_per_K2_per_mol_of_atoms": 0.79, "density_g_per_cm3": 6.36, "volume_Å3_per_atom": 27.32, "magnetic_order": "none", "formation_energy_with_spin_orbit_eV_per_atom": -0.226, "band_gap_with_spin_orbit_eV": 0.0, "states_at_fermi_level_with_spin_orbit_per_eV_per_atom": 0.34, "dimensions_of_bonding": 3, "is_polar": false, "nearest_neighbours_Å": {"Sn–As": 2.89, "Sn–S": 2.91, "Sn–Te": 3.12}, "neighbours": {"Sn1": "2 S at 2.91 Å, 1 As at 2.91 Å and 3 Te (2 at 3.12 and 1 at 3.13 Å) [SnS₂AsTe₃ octahedron, angles 85 to 94°]", "Sn2": "2 As at 2.89 Å, 1 S at 2.93 Å and 3 Te (1 at 3.12 and 2 at 3.13 Å) [SnAs₂STe₃ octahedron, angles 85 to 94°]", "As": "6 Sn (4 at 2.89 and 2 at 2.91 Å)", "Te1": "6 Sn at 3.12 Å", "Te2": "6 Sn at 3.13 Å", "S": "6 Sn (4 at 2.91 and 2 at 2.93 Å)"}, "shortest_distances_of_other_pairs_Å": {"Sn–Sn": 3.97}, "lowest_mixture_of_other_formulas": [{"formula": "SnTe", "space_group": "Fm-3m", "share_of_atoms": 0.5, "formation_energy_eV_per_atom": -0.283, "structure_is_from": "the Materials Project"}, {"formula": "SnS", "space_group": "Pnma", "share_of_atoms": 0.25, "formation_energy_eV_per_atom": -0.522, "structure_is_from": "the Materials Project"}, {"formula": "SnAs", "space_group": "I4mm", "share_of_atoms": 0.25, "formation_energy_eV_per_atom": -0.094, "structure_is_by_analogy": true}], "energy_above_that_mixture_meV_per_atom": 59}, "structure": {"cell": {"a": 7.368, "b": 4.217, "c": 7.446, "beta": 109.12}, "sites": [["Sn", "2m", 0.2585, 0, 0.7763], ["Sn", "2n", 0.2383, 0.5, 0.223], ["As", "1a", 0, 0, 0], ["Te", "1f", 0, 0.5, 0.5], ["Te", "1g", 0.5, 0, 0.5], ["S", "1e", 0.5, 0.5, 0]], "relaxed_in": "r²SCAN+rVV10", "before_relaxation": {"source": "a calculated one from the Alexandria database", "space_group": "P2/m", "cell": {"a": 7.44, "b": 4.289, "c": 7.505, "beta": 109.32}, "sites": [["Sn", "2m", 0.2595, 0, 0.7764], ["Sn", "2n", 0.239, 0.5, 0.2228], ["As", "1a", 0, 0, 0], ["Te", "1f", 0, 0.5, 0.5], ["Te", "1g", 0.5, 0, 0.5], ["S", "1e", 0.5, 0.5, 0]]}}, "notes_on_the_results": {"notes": ["Through its 1 As, 3 Te and 2 S, Sn1 shares edges with 12 Sn, and corners with 6 Sn (Sn–S/As/Te–Sn 180°). Through its 2 As, 3 Te and 1 S, Sn2 shares edges with 12 Sn, and corners with 6 Sn (Sn–As/S/Te–Sn 180°).", "The formation energy is relative to grey Sn, grey As, trigonal Te and orthorhombic S₈.", "No lower state came from starting with parallel or opposed spins."], "on_the_method": {"known_error": "On compounds with a large volume per atom in our tests, it missed measured formation enthalpies by 0.06 eV per atom and volumes by 1.7% on average. Its competing phases and elements may have used any of our builds. Put on one zero, their energies agreed within 0.13 meV per atom in nine of ten, but about one magnetic run in fifty ended in another state."}}, "run_times": {"relaxation_and_ground_state": ["The learned potential PET-MAD, first guess at the structure, which DFT may not use (8 atoms): 15 s on 4 vCPUs (AMD EPYC).", "Our DFT code, r²SCAN+rVV10 single point, 3 runs (8 atoms): from 11 s (160 k-points, light settings) to 14 s (144 k-points, light settings) on 4 vCPUs (AMD EPYC), summing to 38 s.", "Our DFT code, r²SCAN+rVV10 single point, 6 runs (spin-polarised, light settings): from 7 s (8 atoms, 144 k-points) to 11 s (16 atoms, 80 k-points) on 16 vCPUs (AMD EPYC), summing to 56 s.", "Our DFT code, r²SCAN+rVV10 relaxation, 2 runs (8 atoms): 13 s (168 k-points, 6 steps) and 33 s (384 k-points, 7 steps) on 16 vCPUs (AMD EPYC).", "Our DFT code, r²SCAN+rVV10 single point with band energies (8 atoms, 224 k-points, bands at 311 k-points): 13 s on 16 vCPUs (AMD EPYC).", "Our DFT code, r²SCAN+rVV10 single point with density of states (8 atoms, 96 k-points, 768-point k-mesh for the density of states): 13 s on 16 vCPUs (AMD EPYC).", "Our DFT code, r²SCAN+rVV10+SOC single point with density of states (8 atoms, 96 k-points, 768-point k-mesh for the density of states): 37 s on 16 vCPUs (AMD EPYC).", "Together these used 48 vCPU-minutes."]}}